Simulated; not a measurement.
{"formula": "Li", "space_group": "Im-3m", "property": "sound speeds, the Debye temperature, and rough estimates of the thermal conductivity", "method": {"name": "Christoffel's equation for sound, starting from the crystal as relaxed in vdW-DF-cx", "program": "VASP 6.6.1", "run_in": "vdW-DF-cx", "by_quantity": ["Debye temperature, longitudinal speed of sound, transverse speed of sound: vdW-DF-cx, from the elastic constants"], "in_general": "The elastic constants, from strained cells in the ground state's own method, give the speeds and the Debye temperature. Cahill's model gives the conductivity of a glass, and Slack's formula a rough one for the crystal, with no scattering calculated and the anharmonicity guessed from Poisson's ratio. In our test on 51 measured crystals, with r²SCAN's elastic constants, Slack's was typically off by a factor of 2.6, either way. The ground state's own program gives the stresses. Our own scripts fit the elastic constants to them, and apply the published formulas."}, "structure": {"cell": {"a": 3.482}, "sites": [["Li", "2a", 0, 0, 0]], "relaxed_in": "vdW-DF-cx", "starting_structure": "a measured one from the Crystallography Open Database"}, "values": {"longitudinal_sound_speed_of_a_polycrystal_in_km/s": 5.87, "shear_sound_speed_of_a_polycrystal_in_km/s": 2.86, "Debye_mean_of_the_sound_speeds_in_km/s": 2.86, "highest_sound_speed_in_any_direction_in_km/s": 7.1, "lowest_sound_speed_in_any_direction_in_km/s": 1.27, "acoustic_impedance_of_a_polycrystal_in_MRayl": 3.2, "Debye_temperature_from_the_elastic_constants_in_K": 308, "least_lattice_thermal_conductivity_at_300_K_by_Cahill's_model_in_W/(m_K)": 0.76, "lattice_thermal_conductivity_at_300_K_by_Slack's_formula_in_W/(m_K)": null}, "notes_on_the_results": {"notes": ["Sound, from the elastic constants by VASP's vdW-DF-cx: in a polycrystal 5.87 km/s lengthwise and 2.86 in shear, from a bulk modulus of 12.9 GPa, a shear modulus of 4.5 GPa and a density of 0.55 g/cm³. Its acoustic impedance is 3.2 MRayl.", "The three waves' speeds in km/s are 5.07, 4.49 and 4.49 along a. Over all directions they range from 1.27 to 7.10.", "Debye temperature: 308 K, from a mean speed of 2.86 km/s, which is over the single crystal's directions and weights the slowest waves most.", "Cahill's model gives 0.76 W/(m K) at 300 K for the conductivity that its lattice would have as a glass, which is roughly the least that it could have.", "In vdW-DF-cx it is a metal, whose electrons carry and scatter heat, so Slack's estimate is left out."]}, "run_times": {"this_calculation": ["The learned potential PET-OMat, finite-difference Hessian to precondition DFT's relaxation, 2 runs (1 atom): 1 s each on 4 vCPUs (AMD EPYC).", "VASP, vdW-DF-cx relaxation in a fixed cell for the elastic constants, 2 runs (1 atom, 27×27×27 k-mesh, 1 step): 83 to 99 s each on 4 vCPUs (Intel Xeon).", "Together these used 12 vCPU-minutes."]}}